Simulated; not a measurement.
{"formula": "CaRhGe2", "space_group": "Cmcm", "property": "optical response and colour of a metal", "method": {"name": "r²SCAN", "program": "dft", "known_error": "In our tests on 21 metals, its reflectance near 633 nm missed the measured one by 4 percentage points in the median, but by 19 to 28 in copper, TiN and AuAl₂, and in an earlier test by 38 in VN."}, "notes": ["The spectrum is that of independent particles, without local fields or spin–orbit coupling. The free electrons' damping isn't calculated, but taken as 0.1 eV. The transitions between bands are smeared by 0.1 eV, and their lifetimes, which would smooth peaks and dips, are left out.", "A reflectance is a flat surface's at normal incidence, and the colour is that of its mirror reflection in daylight. They and ε are means over polarisations. The film is free-standing and has that mean ε, and the sunlight is AM1.5G. The sphere is far smaller than the wavelength, and a value for a range is a mean over photon energy.", "The lowest plasmon is taken as the first energy at which ε₁ rises through zero with an ε₂ under 2, or under 5 if that zero is sharp. The strongest peak of energy loss can lie far higher. Over 8 eV ε₁ often grazes zero, so the plasmon can be many eV wide, and another zero could have counted. Its energy hasn't been tested against measurement."], "structure": {"cell": {"a": 4.137, "b": 10.692, "c": 6.815}, "sites": [["Ca", "4c", 0, 0.0672, 0.25], ["Rh", "4c", 0, 0.7912, 0.25], ["Ge", "8f", 0, 0.3492, 0.0515]], "relaxed_in": "r²SCAN", "starting_structure": "a guess, made by putting other elements into another crystal's structure, and relaxing or resizing it with learned potentials"}, "values": {"unscreened_plasma_energy_of_free_electrons_eV": 4.79, "least_unscreened_plasma_energy_over_polarisations_eV": 3.76, "polarisation_of_plasmon_and_onset": "along a", "lowest_plasmon_eV": 16.23, "interband_onset_eV": null, "reflectance_percent": {"450 nm": 40, "550 nm": 40, "633 nm": 48, "650 nm": 50}, "permittivity_at_633_nm": {"ε1": -2.1, "ε2": 10}, "interband_ε2": {"0.5 eV": 39, "0.75 eV": 35, "1 eV": 29, "1.25 eV": 19, "1.5 eV": 15, "2 eV": 9.5, "3 eV": 9.9, "5 eV": 8.6}, "plasmonic_quality_−ε1/ε2_at_633_nm": 0.2, "colour_CIELAB": {"L*": 70, "a*": 3, "b*": 1, "C*": 3}, "sunlight_absorbed_by_an_opaque_piece_percent": 44, "daylight_through_a_10_nm_film_percent": 39, "width_of_hyperbolic_range_eV": 0.0, "absorption_of_a_small_sphere_in_water_um2_per_um3": {"400 to 700 nm": 21, "700 to 1350 nm": 7.5}, "mean_interband_ε2_from_800_to_2500_nm": 27}, "ground_state": {"method": "r²SCAN", "program": "dft", "energy_above_hull_meV_per_atom": 88, "magnetic_order": "none"}, "notes_on_the_results": {"notes": ["The free electrons' plasma energy is 4.79 eV (5.6 along a, 3.8 along b and 4.8 along c). The plasmon is given for light polarised along a, where the crystal conducts best. That polarisation's ε₁ first rises through zero at 1.98 eV, but with an ε₂ of 9.2 that is too damped to count as a plasmon. The lowest zero that is sharp, or has little loss, is the plasmon at 16.23 eV.", "For light polarised along a, the ε₂ of the transitions between bands is already over 1 at 0.3 eV, the lowest energy that is looked at, so no onset is given. A clear window, in which it stays under 1 just above the plasmon, is looked for only where the plasmon lies under 5 eV.", "At 633 nm, by axis, ε is −0.40 + 9.2i along a, −0.73 + 11i along b and −5.1 + 9.7i along c. Depending on the polarisation, it reflects 42% along a, 46% along b and 55% along c, a contrast of 14 points by the unrounded values.", "The absorption of a small sphere of it in water has no strong, clear peak between 0.5 and 5 eV, but rises to 51 μm² per μm³ by 5 eV. The sphere's plasmon needs ε₁ near −3.5 and a small ε₂.", "From 3.95 eV to 5.40 eV, ε₁ is negative for one polarisation and positive for another, and that is the widest of several such stretches. But to count as hyperbolic it has to be larger in size than ε₂ in both, and no such range is 0.05 eV wide. Within that stretch it comes nearest at 5.04 eV, where ε is 0.02 + 9.3i along a, 2.0 + 7.6i along b and −2.3 + 8.9i along c."]}, "run_times": {"this_property": ["r²SCAN single point with independent-particle optics (8 atoms, 384 k-points, 122 bands, k·p interpolation between the k-points): 1.9 min on 4 vCPUs (AMD EPYC)."]}}